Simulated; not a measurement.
{"formula": "K3As", "space_group": "P6_3/mmc", "property": "band gap", "method": {"name": "HSE06, without phonons or spin–orbit coupling, but for the values that name the coupling", "program": "dft"}, "structure": {"cell": {"a": 5.748, "c": 10.164}, "sites": [["K", "2b", 0, 0, 0.25], ["K", "4f", "1/3", "2/3", 0.5816], ["As", "2c", "1/3", "2/3", 0.25]], "relaxed_in": "r²SCAN+rVV10", "starting_structure": "a measured one from the Crystallography Open Database"}, "values": {"band_gap_eV": 0.74, "gap_type": "indirect", "valence_top_at": "M", "conduction_bottom_at": "Γ", "least_direct_gap_eV": 0.79, "least_direct_gap_at": "Γ", "band_gap_with_spin_orbit_eV": 0.73}, "ground_state": {"method": "r²SCAN+rVV10", "program": "dft", "energy_above_hull_meV_per_atom": 0, "band_gap_eV": 0.5, "magnetic_order": "none"}, "notes_on_the_results": {"notes": ["The gap with spin–orbit coupling is HSE06's, less the 0.01 eV that the coupling takes from the gap in r²SCAN on this structure."], "on_the_method": {"known_error": "In our tests on 27 semiconductors to which it gave under 1 eV, HSE06 missed the measured gap by 0.2 eV on average."}}, "run_times": {"this_property": ["HSE06 single point with band energies (8 atoms, 75 k-points, bands at 6 k-points): 24 s on 16 vCPUs (Intel Xeon).", "r²SCAN single point, 2 runs (8 atoms): 6 s (48 k-points) and 10 s (196 k-points) on 4 vCPUs (AMD EPYC).", "r²SCAN single point with band energies, 2 runs (8 atoms, 108 k-points): 6 s (bands at 12 k-points) and 15 s (bands at 65 k-points) on 4 vCPUs (AMD EPYC).", "r²SCAN+SOC single point with band energies (8 atoms, 75 k-points, with a search for the band edges over many further k-points): 7 s on 16 vCPUs (AMD EPYC).", "Together these used 11 vCPU-minutes.", "Of these, the runs added for a study of the band edges with spin–orbit coupling (methods run: r²SCAN, r²SCAN+SOC) used 4.3 vCPU-minutes.", "A calculation may also rest on runs that weren't added for it."]}}